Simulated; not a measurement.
{"property": "hyperfine couplings of a paramagnetic defect, as ESR and ENDOR would see them", "host": "α-quartz SiO₂", "formula": "SiO2", "defect": "Ge on a site of Si next to N on a site of O", "symbol": "Ge_Si–N_O", "charge": 0, "spin_S": "1/2", "method": "Every coupling is calculated by DFT, and not measured, in the plane-wave PAW program VASP 6.6.1 (a patched build), with the tensors as in Szász, Hornos, Marsman and Gali (Phys. Rev. B 88, 075202). Each is under its method's name: the screened hybrid HSE06; DD-PBE0, an unscreened hybrid with a share of 1/ε∞ = 0.417 of exact exchange (with ε∞ from r²SCAN in our DFT code); the meta-GGA r²SCAN; or the GGA PBEsol. With less exact exchange a trapped carrier tends to spread further. The cell has 144 sites, on r²SCAN's lattice from our DFT code, with the Γ point alone, a cutoff of 400 eV and the PAW files Ge_d_GW, N, O and Si_GW. The starting structure and the spin came from an earlier search over sites, shapes and spins, in r²SCAN and HSE06 in our DFT code. HSE06 relaxed it at that spin, aiming at forces under 0.05 eV/Å. Each method was then made self-consistent at that one structure and spin, from HSE06's orbitals. The contact term includes VASP's perturbative term for the core's polarisation at N and O, which VASP finds with a GGA's potential in every method. It leaves out the frozen core's polarisation at Ge and Si. The calculation is scalar-relativistic, with no spin–orbit coupling, and so has no g shift and no orbital term. It has no vibrations either. Nuclear spins, moments and abundances are from EasySpin's table, after Stone (IAEA INDC(NDS)-0658 and 0650).", "lab_check": "For nuclei other than transition-metal guests' own, the method passed its check against 73 measured couplings of 45 centres: HSE06's median error in a coupling's size was 7%, with 65 within 30%. DD-PBE0's was 7%, r²SCAN's 10% and PBEsol's 19%. HSE06's median error in 16 measured quadrupole couplings' sizes was 8%, and 58 of 71 centres had the point group of their source's model. Signs weren't checked, and many of the measured values were read from abstracts or from others' tables. Another 8 measured centres have no finished calculation.", "known_error": "In tests in HSE06 on a few centres, the largest coupling of the atom with the most spin changed by up to 7% in a cell twice as large (5 centres, in SiC, AlN, Si₃N₄ and HfO₂), by up to 3% with a higher cutoff and finer grids (9 centres), and by under 1% when relaxed further (10). In the first two of those tests, weaker couplings changed by up to 11% and 6%. All of those were at the Γ point. For five more centres in smaller cells of InGaZnO₄, In₂O₃ and ZnO, three of them at a mean-value point, the higher cutoff and finer grids changed none by over 4%. In narrower gaps the spin reaches further, and the errors are larger: for Se⁺ in Si, in PBEsol, 512 sites on a mesh changed the nearest Si's coupling by about 20%, and a weaker one by over a factor of two. Each PAW file was tested on a few small radicals or free ions, against all-electron X2C in PySCF in the same functional, with the coupling's operator by our own code. Each isotope below has VASP's error in a for the worst test with s-like spin, and for the worst with pure p or d spin, whose a comes from polarisation alone, where there was such a test. Those errors are percentages of the all-electron HSE06 value, and a positive one lies on the side away from zero. With p or d spin, much of r²SCAN's and PBEsol's difference from HSE06 in a is this error in the core's treatment, so b and the atoms' spins compare the functionals more fairly. The field gradients weren't tested in that way. Quadrupole couplings of B, Zn, Ga, Ge and In may be somewhat off. Searching 61 defects again, with three times the random moves, found a lower state at 7 of their 183 stable charges (4%).", "definitions": "Couplings are for H = S·A·I, with the state's whole spin S, and include the sign of the isotope's magnetic moment. The isotropic part a is the contact term. The axial part b is half of the dipolar principal value of largest size, so an axial tensor has a + 2b along its axis and a − b across it. At g = 2, 28.0 MHz splits a line by 1 mT. Vzz is the electric field gradient's principal value of largest size, and η is |Vxx − Vyy|/|Vzz|. In the methods other than HSE06, b and Vzz are from the principal values whose axes lie nearest to HSE06's. An atom's spin is the net spin, in electrons, of all the space that is nearer to it than to any other atom, so a vacancy's is shared among its neighbours. The parts by angular momentum are those within its PAW sphere, which misses much of a diffuse orbital and can take in some of a neighbour's. Places are in Å from the defect's middle. They and the axes are in the Cartesian frame of the primitive cell below. A small v is a vacancy.", "structure_in_HSE06": {"in_words": "One Ge lies on a 4-fold site of Si, with 3 O at 1.73 Å and 1 N at 1.80 Å. One N lies on a 2-fold site of O, with 1 Si at 1.71 Å and 1 Ge at 1.80 Å. Those two atoms are 1.80 Å apart.", "atoms_as_element_x_y_z_spin": ["Ge 0.06 0.60 0.67 0.00", "N -0.06 -0.60 -0.67 0.90", "Si 1.06 -1.79 -1.17 0.01", "O 1.64 0.89 1.31 0.00", "O -0.50 2.12 0.07 0.01", "O -0.93 0.01 1.96 0.02"]}, "spin_on_all_atoms_by_element": {"HSE06": {"Ge": 0.0, "N": 0.9, "O": 0.09, "Si": 0.01}, "DD-PBE0": {"Ge": 0.0, "N": 0.92, "O": 0.07, "Si": 0.01}, "r²SCAN": {"Ge": 0.0, "N": 0.89, "O": 0.11, "Si": 0.01}, "PBEsol": {"Ge": 0.0, "N": 0.84, "O": 0.15, "Si": 0.01}}, "isotopes": {"¹⁴N": {"I": "1", "γ/2π_MHz/T": 3.078, "Q_barn": 0.02044, "natural_abundance_percent": 99.632, "tests_on_radicals": {"with s-like spin": {"all_electron_a_in_HSE06_MHz": 127, "VASP's_error_percent": {"HSE06": 2, "r²SCAN": 13, "PBEsol": 5}}, "with pure p spin": {"all_electron_a_in_HSE06_MHz": 26.2, "VASP's_error_percent": {"HSE06": 6, "r²SCAN": 67, "PBEsol": 22}}, "VASP's_error_in_b_in_HSE06_percent": 3}}, "⁷³Ge": {"I": "9/2", "γ/2π_MHz/T": -1.49, "Q_barn": -0.19, "natural_abundance_percent": 7.73, "tests_on_radicals": {"with s-like spin": {"all_electron_a_in_HSE06_MHz": -209, "VASP's_error_percent": {"HSE06": -3, "r²SCAN": -4, "PBEsol": 0}}, "with pure p spin": {"all_electron_a_in_HSE06_MHz": -60.2, "VASP's_error_percent": {"HSE06": -12, "r²SCAN": -18, "PBEsol": 1}}, "VASP's_error_in_b_in_HSE06_percent": -1}}, "²⁹Si": {"I": "1/2", "γ/2π_MHz/T": -8.465, "natural_abundance_percent": 4.6832, "tests_on_radicals": {"with s-like spin": {"all_electron_a_in_HSE06_MHz": -416, "VASP's_error_percent": {"HSE06": 1, "r²SCAN": -5, "PBEsol": 2}}, "with pure p spin": {"all_electron_a_in_HSE06_MHz": -145, "VASP's_error_percent": {"HSE06": 3, "r²SCAN": -15, "PBEsol": 8}}, "VASP's_error_in_b_in_HSE06_percent": -1}}, "¹⁷O": {"I": "5/2", "γ/2π_MHz/T": -5.774, "Q_barn": -0.0256, "natural_abundance_percent": 0.038, "tests_on_radicals": {"with s-like spin": {"all_electron_a_in_HSE06_MHz": -275, "VASP's_error_percent": {"HSE06": 3, "r²SCAN": 15, "PBEsol": 6}}, "with pure p spin": {"all_electron_a_in_HSE06_MHz": -58.8, "VASP's_error_percent": {"HSE06": 5, "r²SCAN": 69, "PBEsol": 19}}, "VASP's_error_in_b_in_HSE06_percent": 2}}}, "about_the_shells": "No symmetry was imposed on the runs. The approximate point group has those of the crystal's operations that keep the nearby atoms within 0.07 Å (0.2 Å in a flexible network, if its bonds match), and the main spins and their couplings within 15%, in HSE06 or on a mesh if one was run. Spins and tensors are averaged over it, since the supercell and its k-point often have less symmetry than the defect. Where they split like nuclei by more than that, the group found is too low. A shell is the nuclei of one element that lie about as far from the defect's middle and whose principal values match within about 5% of the largest, by symmetry or by chance. Its values are their mean, and its place, neighbours and axis are those of one of them. Only the defect's own atoms, those with the most spin and the most strongly coupled are given, and none that lies nearly as close to the defect's image in the next cell. The values are for one frozen structure, whose spin can be gathered on fewer atoms than ESR finds. A real centre that hops or tunnels between like distortions shows their average, and one on another of the host's sites may differ.", "approximate_point_group": "C1", "shells": [{"nucleus": "¹⁴N", "count": 1, "role": "the defect's own and the one with the most spin in HSE06", "place_Å": "-0.06 -0.60 -0.67", "neighbours": "1 Si at 1.71 Å and 1 Ge at 1.80 Å", "spin_on_each_atom": {"HSE06": 0.902, "DD-PBE0": 0.921, "r²SCAN": 0.89, "PBEsol": 0.841}, "spin_in_its_sphere_in_HSE06": {"s": 0.02, "p": 0.559}, "isotropic_a_MHz": {"HSE06": 24.9, "DD-PBE0": 28.9, "r²SCAN": 51.3, "PBEsol": 18.3}, "core's_part_of_a_in_HSE06_MHz": -40.3, "axial_b_MHz": {"HSE06": 40.8, "DD-PBE0": 41.2, "r²SCAN": 40.8, "PBEsol": 37.8}, "principal_values_in_HSE06_MHz": [106, -16.2, -15.6], "axis_of_b_in_HSE06": "0.46 0.64 -0.62", "quadrupole_coupling_eQVzz/h_MHz": {"HSE06": 5.19, "DD-PBE0": 5.27, "r²SCAN": 5.11, "PBEsol": 4.77}, "η_in_HSE06": 0.8}, {"nucleus": "⁷³Ge", "count": 1, "role": "the defect's own", "place_Å": "0.06 0.60 0.67", "from_the_nearest_atom_with_the_most_spin_Å": 1.8, "neighbours": "3 O at 1.73 Å and 1 N at 1.80 Å", "spin_on_each_atom": {"HSE06": 0.003, "DD-PBE0": 0.002, "r²SCAN": 0.0, "PBEsol": 0.003}, "spin_in_its_sphere_in_HSE06": {"s": -0.007, "p": -0.01, "d": 0.009}, "isotropic_a_MHz": {"HSE06": 22.6, "DD-PBE0": 24.5, "r²SCAN": 22.6, "PBEsol": 21.8}, "axial_b_MHz": {"HSE06": -0.65, "DD-PBE0": -0.71, "r²SCAN": -0.66, "PBEsol": -0.6}, "principal_values_in_HSE06_MHz": [23.7, 22.8, 21.3], "axis_of_b_in_HSE06": "-0.51 -0.56 0.65", "quadrupole_coupling_eQVzz/h_MHz": {"HSE06": 21.6, "DD-PBE0": 22.4, "r²SCAN": 21.6, "PBEsol": 21.0}, "η_in_HSE06": 0.5}, {"nucleus": "²⁹Si", "count": 1, "place_Å": "1.06 -1.79 -1.17", "from_the_nearest_atom_with_the_most_spin_Å": 1.71, "neighbours": "3 O at 1.60 to 1.61 Å and 1 N at 1.71 Å", "spin_on_each_atom": {"HSE06": 0.008, "DD-PBE0": 0.008, "r²SCAN": 0.004, "PBEsol": 0.008}, "spin_in_its_sphere_in_HSE06": {"s": -0.004, "p": -0.007, "d": 0.007}, "isotropic_a_MHz": {"HSE06": 38.1, "DD-PBE0": 41.4, "r²SCAN": 40.4, "PBEsol": 34.7}, "axial_b_MHz": {"HSE06": 0.69, "DD-PBE0": 0.62, "r²SCAN": 0.52, "PBEsol": 0.8}, "principal_values_in_HSE06_MHz": [39.5, 37.8, 37.1], "axis_of_b_in_HSE06": "0.50 0.32 0.81"}, {"nucleus": "¹⁷O", "count": 1, "place_Å": "1.98 -1.11 -2.31", "from_the_nearest_atom_with_the_most_spin_Å": 2.67, "neighbours": "2 Si at 1.61 Å", "spin_on_each_atom": {"HSE06": 0.035, "DD-PBE0": 0.029, "r²SCAN": 0.042, "PBEsol": 0.054}, "spin_in_its_sphere_in_HSE06": {"s": 0.001, "p": 0.031}, "isotropic_a_MHz": {"HSE06": -3.5, "DD-PBE0": -4.95, "r²SCAN": -5.01, "PBEsol": -1.02}, "core's_part_of_a_in_HSE06_MHz": 5.37, "axial_b_MHz": {"HSE06": -6.77, "DD-PBE0": -5.82, "r²SCAN": -7.98, "PBEsol": -9.34}, "principal_values_in_HSE06_MHz": [-17.0, 3.3, 3.24], "axis_of_b_in_HSE06": "0.72 -0.51 -0.47", "quadrupole_coupling_eQVzz/h_MHz": {"HSE06": -5.25, "DD-PBE0": -5.39, "r²SCAN": -4.95, "PBEsol": -4.83}, "η_in_HSE06": 0.34}, {"nucleus": "¹⁷O", "count": 1, "place_Å": "-0.93 0.01 1.96", "from_the_nearest_atom_with_the_most_spin_Å": 2.84, "neighbours": "1 Si at 1.61 Å and 1 Ge at 1.73 Å", "spin_on_each_atom": {"HSE06": 0.017, "DD-PBE0": 0.014, "r²SCAN": 0.021, "PBEsol": 0.028}, "spin_in_its_sphere_in_HSE06": {"s": 0.001, "p": 0.014}, "isotropic_a_MHz": {"HSE06": -8.5, "DD-PBE0": -8.76, "r²SCAN": -9.54, "PBEsol": -7.29}, "core's_part_of_a_in_HSE06_MHz": 2.34, "axial_b_MHz": {"HSE06": -3.37, "DD-PBE0": -2.87, "r²SCAN": -4.09, "PBEsol": -4.99}, "principal_values_in_HSE06_MHz": [-15.2, -5.18, -5.09], "axis_of_b_in_HSE06": "-0.16 0.41 0.90", "quadrupole_coupling_eQVzz/h_MHz": {"HSE06": -6.48, "DD-PBE0": -6.55, "r²SCAN": -6.2, "PBEsol": -6.16}, "η_in_HSE06": 0.34}, {"nucleus": "¹⁷O", "count": 1, "place_Å": "0.20 -3.00 -1.78", "from_the_nearest_atom_with_the_most_spin_Å": 2.66, "neighbours": "2 Si at 1.60 to 1.61 Å", "spin_on_each_atom": {"HSE06": 0.006, "DD-PBE0": 0.005, "r²SCAN": 0.007, "PBEsol": 0.01}, "spin_in_its_sphere_in_HSE06": {"p": 0.005}, "isotropic_a_MHz": {"HSE06": -3.36, "DD-PBE0": -3.0, "r²SCAN": -3.71, "PBEsol": -3.78}, "core's_part_of_a_in_HSE06_MHz": 0.74, "axial_b_MHz": {"HSE06": -1.34, "DD-PBE0": -1.17, "r²SCAN": -1.6, "PBEsol": -1.88}, "principal_values_in_HSE06_MHz": [-6.04, -2.27, -1.78], "axis_of_b_in_HSE06": "-0.49 0.44 0.75", "quadrupole_coupling_eQVzz/h_MHz": {"HSE06": -5.28, "DD-PBE0": -5.38, "r²SCAN": -5.01, "PBEsol": -4.96}, "η_in_HSE06": 0.29}, {"nucleus": "¹⁷O", "count": 1, "place_Å": "-0.50 2.12 0.07", "from_the_nearest_atom_with_the_most_spin_Å": 2.85, "neighbours": "1 Si at 1.62 Å and 1 Ge at 1.73 Å", "spin_on_each_atom": {"HSE06": 0.01, "DD-PBE0": 0.008, "r²SCAN": 0.013, "PBEsol": 0.018}, "spin_in_its_sphere_in_HSE06": {"p": 0.009}, "isotropic_a_MHz": {"HSE06": -1.15, "DD-PBE0": -1.47, "r²SCAN": -1.42, "PBEsol": -0.3}, "core's_part_of_a_in_HSE06_MHz": 1.53, "axial_b_MHz": {"HSE06": -2.35, "DD-PBE0": -1.98, "r²SCAN": -2.88, "PBEsol": -3.52}, "principal_values_in_HSE06_MHz": [-5.84, 1.34, 1.06], "axis_of_b_in_HSE06": "-0.52 0.68 0.51", "quadrupole_coupling_eQVzz/h_MHz": {"HSE06": -6.44, "DD-PBE0": -6.5, "r²SCAN": -6.16, "PBEsol": -6.18}, "η_in_HSE06": 0.31}, {"nucleus": "¹⁷O", "count": 1, "place_Å": "-0.97 0.07 -3.59", "from_the_nearest_atom_with_the_most_spin_Å": 3.13, "neighbours": "2 Si at 1.61 Å", "spin_on_each_atom": {"HSE06": 0.003, "DD-PBE0": 0.002, "r²SCAN": 0.004, "PBEsol": 0.005}, "spin_in_its_sphere_in_HSE06": {"p": 0.002}, "isotropic_a_MHz": {"HSE06": -1.17, "DD-PBE0": -1.08, "r²SCAN": -1.46, "PBEsol": -1.42}, "core's_part_of_a_in_HSE06_MHz": 0.34, "axial_b_MHz": {"HSE06": -0.71, "DD-PBE0": -0.63, "r²SCAN": -0.86, "PBEsol": -1.01}, "principal_values_in_HSE06_MHz": [-2.6, -0.47, -0.45], "axis_of_b_in_HSE06": "0.47 -0.11 0.88", "quadrupole_coupling_eQVzz/h_MHz": {"HSE06": -5.51, "DD-PBE0": -5.6, "r²SCAN": -5.27, "PBEsol": -5.22}, "η_in_HSE06": 0.17}], "agreement_between_methods": {"about": "Each is against HSE06. The overlap is 1 − Σ|s − s′|/Σ(|s| + |s′|) over all atoms, and is 1 where their spins are the same. The counts and the mean are over the shells above that have a principal value of 5 MHz or more in HSE06, and the mean is of the changes' sizes, in the principal value whose axis lies nearest to that of HSE06's largest.", "DD-PBE0": {"overlap_of_the_atoms'_spins": 0.98, "shells_with_the_same_sign_of_a": "7 of 7", "same_strongest_shell": true, "mean_change_in_the_largest_principal_value_percent": 7}, "r²SCAN": {"overlap_of_the_atoms'_spins": 0.98, "shells_with_the_same_sign_of_a": "7 of 7", "same_strongest_shell": true, "mean_change_in_the_largest_principal_value_percent": 15}, "PBEsol": {"overlap_of_the_atoms'_spins": 0.94, "shells_with_the_same_sign_of_a": "7 of 7", "same_strongest_shell": true, "mean_change_in_the_largest_principal_value_percent": 15}}, "host_crystal": {"space_group": "P3_221", "primitive_cell_Å": ["4.9192 0.0000 0.0000", "-2.4596 4.2602 0.0000", "0.0000 0.0000 5.4160"], "supercell_matrix": [[-2, 1, 0], [-2, -3, 0], [2, 1, 2]], "nearest_image_Å": 13}, "run_times": ["a rough start in PBEsol or PBEsol+U, an HSE06 relaxation, and the couplings in HSE06 and then in the three other methods, in VASP (144 atoms): 6,358 s on 16 vCPUs (AMD EPYC)."]}